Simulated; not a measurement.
{"formula": "MgHf2Zr2", "space_group": "Cmcm", "property": "magnetic ground state among collinear orders", "method": {"name": "r²SCAN", "program": "dft", "known_error": "On metals with no moment on V to Ni or in an f shell in our tests, it told rightly whether a magnet has a net moment or is an antiferromagnet in 4 of 7, gave moments to 7 of 18 that have no magnetic order, and made weak magnets' moments several times too large. Its competing phases and elements may have used any of our builds. Put on one zero, their energies agreed within 0.13 meV per atom in nine of ten, but about one magnetic run in fifty ended in another state."}, "notes": ["The moments are spins alone, and a site's is that within a sphere whose radius is about 0.4 of its atom's shortest bond.", "The values with spin–orbit coupling rest on a further run, with no atom moved and the spins started along c. All the others leave it out."], "caution": "Some of these results are doubtful; see the notes after them.", "structure": {"cell": {"a": 16.092, "b": 5.494, "c": 5.141}, "sites": [["Mg", "4c", 0, 0.1789, 0.25], ["Hf", "8g", 0.2034, 0.1645, 0.25], ["Zr", "8g", 0.1038, 0.6811, 0.25]], "relaxed_in": "r²SCAN", "starting_structure": "a calculated one from the Alexandria database"}, "values": {"magnetic_order": "ferromagnetic", "kind_of_order_is_decided_in_this_method": false, "net_moment_μB_per_formula_unit": 0.58, "magnetisation_T": 0.06, "site_moments_μB": {"Zr": 0.18}, "spin_polarisation_at_fermi_level_percent": -20, "with_spin_orbit": {"sizes_of_spin_moments_μB": {"Zr": 0.19}, "net_spin_moment_μB_per_formula_unit": 0.62}, "without_it_on_the_same_k_points": {"sizes_of_spin_moments_μB": {"Zr": 0.19}, "net_spin_moment_μB_per_formula_unit": 0.62}, "list_of_orders": [{"order": "parallel spins", "energy_meV_per_magnetic_atom": 0}, {"order": "spins opposed in all of the Zr–Zr pairs at 3.25 Å, half at 5.42 Å and half at 5.45 Å", "energy_meV_per_magnetic_atom": 1.0}, {"order": "spins opposed in none of the Zr–Zr pairs at 3.25 Å, all at 5.42 Å and all at 5.45 Å", "energy_meV_per_magnetic_atom": 1.0}, {"order": "spins opposed in half of the Zr–Zr pairs at 3.25 Å, half at 5.42 Å and half at 5.45 Å (0.2 μB on only half of the Zr)", "energy_meV_per_magnetic_atom": 2.6}]}, "ground_state": {"method": "r²SCAN", "program": "dft", "energy_above_hull_meV_per_atom": 55}, "notes_on_the_results": {"notes": ["By their coarse meshes of k-points, the list's energies can be several meV off.", "The polarisation is averaged over about 0.1 eV, and is negative since it favours the minority spin.", "The magnetic order is undecided, since the lowest states are too close to rank with confidence. One of them has opposed spins and no net moment, and the values are for another. DFT often gives a metal weak moments that the real one lacks, so this one's may not be real.", "This is the lowest state found from 17 collinear starts. The list's distances and energies, per Zr, are from rougher runs with fewer k-points, on the structure relaxed from parallel spins. With the full k-points, and relaxed only where that promised a gain, the best other state lies 1.0 meV per Zr higher. The list leaves out further states, from +3.6 up."]}}